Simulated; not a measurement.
{"formula": "BaGd2Sc2O7", "space_group": "P4_2/mnm", "property": "phonon spectrum", "method": {"name": "harmonic phonons by finite displacements in r²SCAN", "program": "The DFT code for the forces and phonopy 4.13 for the interpolation, with our own scripts for the force constants and sums", "known_error": "In our tests of r²SCAN on magnetic insulators, mostly with a U, the highest optical frequency at Γ, without any longitudinal shift, was typically 1% from the measured one and at worst 35% (17 crystals), and the entropy, which lacks the spins' part, up to 22% too low (4)."}, "notes": ["The force constants are from frozen waves at 8 distinct wavevectors, on a superlattice that is at least 11 Å across.", "Its magnetic state has less symmetry than its space group, as has any distortion that comes with it, which can split modes, and where it makes two kinds of one named point, the softer is listed.", "The LO–TO splitting is from Born charges and ε∞ found by perturbation theory with PBEsol, on the crystal as relaxed in PBEsol, so the longitudinal modes and the highest frequency are less sure than the rest.", "The sums over the modes are given whether or not the crystal survives to each temperature, and leave out anharmonicity, thermal expansion and the spins' part.", "An instability between the calculated wavevectors could be missed, as could a weak one to a uniform strain.", "The Debye temperature is that of a Debye spectrum with the same mean frequency, and can lie far from the usual one, which rests on the sound waves.", "The dispersion's lines are in the reciprocal axes of the conventional cell, and run from Γ up to the wave that doubles the primitive cell. A point with * is interpolated, which is least sure for the lowest branches, and can make a real mode imaginary. At ζ = 0 the longitudinal modes have their shift for that direction. The moments make some equivalent directions unlike. Each line is only one of those, and its indices don't say which. Only the lowest and the highest modes are listed, and … stands for the rest.", "The remaining notes are on the crystal's structure and ground state.", "The gap in r²SCAN is typically 20 to 30% too narrow, by our tests.", "r²SCAN can choose the wrong magnetic order, or give one to a crystal that really has none."], "caution": "The crystal's structure or ground state is in some doubt; see the notes after the results.", "structure": {"cell": {"a": 5.78, "c": 19.909}, "sites": [["Ba", "4f", 0.2387, 0.2387, 0], ["Gd", "8j", 0.2195, 0.2195, 0.1854], ["Sc", "8j", 0.2406, 0.2406, 0.3958], ["O", "4e", 0, 0, 0.0951], ["O", "4e", 0, 0, 0.3667], ["O", "4g", 0.2859, 0.7141, 0], ["O", "8h", 0, 0.5, 0.1171], ["O", "8j", 0.3207, 0.3207, 0.2876]], "relaxed_in": "r²SCAN", "starting_structure": "a calculated one from the Materials Project"}, "values": {"has_imaginary_modes": false, "highest_frequency_cm-1": 717, "optical_frequencies_at_gamma_cm-1": [53, 53, 55, 55, 82, 82, 84, 84, 86, 89, 90, 97, 97, 99, 99, 102, 104, 110, 115, 116, 117, 120, 120, 121, 127, 128, 128, 128, 128, 138, 138, 141, 142, 142, 143, 147, 166, 167, 169, 177, 177, 184, 184, 184, 185, 185, 186, 186, 190, 190, 214, 214, 228, 228, 238, 239, 240, 247, 251, 255, 255, 257, 258, 258, 268, 268, 269, 269, 278, 281, 286, 290, 294, 294, 299, 299, 307, 311, 311, 312, 313, 313, 320, 320, 325, 325, 325, 329, 329, 332, 332, 353, 359, 361, 368, 376, 378, 387, 393, 402, 403, 403, 411, 414, 414, 420, 421, 425, 426, 427, 462, 462, 467, 480, 480, 481, 481, 498, 500, 502, 505, 516, 516, 517, 517, 526, 534, 534, 535, 535, 556, 556, 557, 557, 638, 642, 655, 712, 712, 716, 716], "frequencies_at_zone_boundary_cm-1": {"Z": [29, 29, 29, 29, 50, 50, 70, 70, 75, 75, 86, 86, 90, 90, 96, 96, 100, 100, 105, 105, 116, 116, 119, 119, 119, 119, 127, 127, 128, 128, 128, 128, 140, 140, 141, 141, 145, 145, 150, 150, 168, 168, 177, 177, 184, 184, 187, 187, 188, 188, 189, 189, 208, 208, 214, 214, 228, 228, 243, 243, 254, 254, 255, 255, 257, 257, 266, 266, 267, 267, 271, 271, 282, 282, 293, 293, 299, 299, 310, 310, 310, 310, 315, 315, 319, 319, 327, 327, 329, 329, 329, 329, 340, 340, 361, 361, 372, 372, 381, 381, 398, 398, 406, 406, 411, 411, 414, 414, 425, 425, 425, 425, 463, 463, 466, 466, 476, 476, 485, 485, 499, 499, 504, 504, 514, 514, 518, 518, 535, 535, 535, 535, 556, 556, 557, 557, 637, 637, 655, 655, 712, 712, 716, 716], "X": [73, 73, 74, 74, 79, 79, 81, 81, 82, 82, 89, 89, 93, 93, 95, 95, 99, 99, 100, 100, 106, 106, 109, 109, 114, 114, 118, 118, 130, 130, 140, 140, 146, 146, 150, 150, 177, 177, 177, 177, 182, 182, 186, 186, 188, 188, 191, 191, 201, 201, 206, 206, 225, 225, 231, 231, 234, 234, 243, 243, 248, 248, 259, 259, 261, 261, 273, 273, 283, 283, 284, 284, 288, 288, 290, 290, 309, 309, 314, 314, 316, 316, 321, 321, 322, 322, 327, 327, 340, 340, 340, 340, 347, 347, 352, 352, 364, 364, 365, 365, 367, 367, 386, 386, 388, 388, 388, 388, 426, 426, 434, 434, 436, 436, 455, 455, 458, 458, 486, 486, 500, 500, 516, 516, 521, 521, 526, 526, 539, 539, 540, 540, 557, 557, 558, 558, 679, 679, 683, 683, 702, 702, 705, 705], "R": [73, 73, 74, 74, 77, 77, 81, 81, 87, 87, 88, 88, 90, 90, 92, 92, 100, 100, 103, 103, 107, 107, 107, 107, 114, 114, 118, 118, 134, 134, 135, 135, 147, 147, 151, 151, 176, 176, 178, 178, 183, 183, 186, 186, 190, 190, 192, 192, 201, 201, 204, 204, 226, 226, 229, 229, 233, 233, 246, 246, 251, 251, 256, 256, 257, 257, 278, 278, 278, 278, 288, 288, 290, 290, 291, 291, 306, 306, 314, 314, 315, 315, 317, 317, 324, 324, 330, 330, 335, 335, 344, 344, 346, 346, 353, 353, 362, 362, 364, 364, 373, 373, 383, 383, 386, 386, 388, 388, 428, 428, 432, 432, 440, 440, 452, 452, 459, 459, 486, 486, 500, 500, 516, 516, 523, 523, 525, 525, 539, 539, 540, 540, 557, 557, 557, 557, 679, 679, 683, 683, 702, 702, 705, 705], "M": [73, 73, 80, 80, 83, 83, 86, 86, 87, 87, 90, 90, 94, 94, 94, 94, 96, 96, 108, 108, 108, 108, 109, 109, 110, 110, 116, 116, 128, 128, 135, 135, 139, 139, 155, 155, 172, 172, 180, 180, 198, 198, 198, 198, 201, 201, 203, 203, 208, 208, 223, 223, 226, 226, 230, 230, 249, 249, 260, 260, 262, 262, 274, 274, 278, 278, 283, 283, 284, 284, 290, 290, 292, 292, 294, 294, 301, 301, 302, 302, 303, 303, 304, 304, 305, 305, 313, 313, 315, 315, 323, 323, 327, 327, 337, 337, 354, 354, 360, 360, 374, 374, 386, 386, 404, 404, 422, 422, 422, 422, 424, 424, 448, 448, 460, 460, 471, 471, 491, 491, 492, 492, 500, 500, 545, 545, 547, 547, 547, 547, 553, 553, 562, 562, 566, 566, 642, 642, 658, 658, 683, 683, 691, 691], "A": [73, 73, 81, 81, 81, 81, 85, 85, 87, 87, 92, 92, 92, 92, 93, 93, 97, 97, 107, 107, 108, 108, 109, 109, 113, 113, 115, 115, 124, 124, 140, 140, 140, 140, 149, 149, 171, 171, 185, 185, 197, 197, 198, 198, 199, 199, 204, 204, 208, 208, 221, 221, 226, 226, 232, 232, 249, 249, 260, 260, 262, 262, 275, 275, 277, 277, 283, 283, 284, 284, 289, 289, 290, 290, 295, 295, 300, 300, 302, 302, 302, 302, 304, 304, 305, 305, 313, 313, 315, 315, 318, 318, 334, 334, 343, 343, 349, 349, 354, 354, 377, 377, 389, 389, 402, 402, 417, 417, 422, 422, 430, 430, 443, 443, 465, 465, 471, 471, 485, 485, 492, 492, 503, 503, 545, 545, 547, 547, 547, 547, 553, 553, 562, 562, 566, 566, 642, 642, 658, 658, 683, 683, 691, 691]}, "dispersion_cm-1": {"(ζ, 0, 0)": {"ζ = 0": [0, 0, 0, 53, 53, 55, 55, 82, 82, 84, 86, 86, 89, 91, 97, 97, 99, 99, 102, "…", 654, 655, 712, 715, 716, 716], "ζ = 1/4*": [47, 49, 57, 65, 69, 70, 74, 81, 85, 86, 86, 88, 88, 90, 98, "…", 664, 709, 713, 713, 714], "ζ = 1/2": [73, 73, 74, 74, 79, 79, 81, 81, 82, 82, 89, 89, 93, 93, 95, 95, 99, 99, 100, 100, 106, 106, 109, 109, 114, 114, 118, 118, 130, 130, "…", 558, 558, 679, 679, 683, 683, 702, 702, 705, 705]}, "(ζ, ζ, 0)": {"ζ = 0": [0, 0, 0, 53, 53, 55, 55, 82, 82, 84, 86, 86, 89, 91, 97, 97, 99, 99, 102, "…", 654, 655, 712, 715, 716, 716], "ζ = 1/4*": [63, 65, 66, 71, 75, 77, 81, 81, 84, 86, 88, 89, 89, 92, 95, "…", 685, 691, 699, 707, 711], "ζ = 1/2": [73, 73, 80, 80, 83, 83, 86, 86, 87, 87, 90, 90, 94, 94, 94, 94, 96, 96, 108, 108, 109, 109, 109, 109, 110, 110, 116, 116, 128, 128, "…", 566, 566, 642, 642, 658, 658, 683, 683, 691, 691]}, "(0, 0, ζ)": {"ζ = 0": [0, 0, 0, 53, 53, 55, 55, 82, 82, 84, 84, 86, 89, 91, 97, 97, 99, 99, 102, 104, 110, "…", 638, 647, 655, 712, 712, 716, 716], "ζ = 1/4*": [15, 15, 25, 42, 42, 64, 64, 72, 79, 79, 85, 85, 89, 90, 96, 96, 99, 99, 104, 106, 115, 116, "…", 638, 650, 656, 712, 712, 716, 716], "ζ = 1/2": [29, 29, 29, 29, 49, 49, 70, 70, 75, 75, 86, 86, 90, 90, 96, 96, 100, 100, 105, 105, 116, 116, 119, 119, 119, 119, 127, 127, 128, 128, "…", 557, 557, 637, 637, 655, 655, 712, 712, 716, 716]}}, "density_of_states": {"bin_width_cm-1": 40, "percent_of_modes": [0, 4, 15, 7, 7, 7, 9, 10, 8, 6, 5, 4, 5, 7, 1, 0, 2, 3]}, "mean_frequency_cm-1": 302, "mean_frequency_by_element_cm-1": {"Ba": 102, "Gd": 133, "Sc": 307, "O": 377}, "debye_temperature_of_the_mean_frequency_K": 579, "widest_gap_cm-1": 63, "branch_groups": [{"branches": 136, "range_cm-1": [0, 567], "kinetic_energy_percent": {"O": 56, "Gd": 18, "Sc": 17}}, {"branches": 8, "range_cm-1": [630, 717], "kinetic_energy_percent": {"O": 93}}], "zero_point_energy_meV_per_atom": 56.1, "vibrational_free_energy_meV_per_atom": {"50 K": 56, "100 K": 54, "200 K": 43, "298 K": 23, "600 K": -74, "1000 K": -260}, "vibrational_entropy_J_per_K_mol_atoms": {"50 K": 1.7, "100 K": 6.0, "200 K": 15.2, "298 K": 22.7, "600 K": 38.3, "1000 K": 50.6}, "isochoric_heat_capacity_J_per_K_mol_atoms": {"50 K": 3.7, "100 K": 9.4, "200 K": 16.9, "298 K": 20.4, "600 K": 23.6, "1000 K": 24.4}, "isochoric_specific_heat_at_298_K_J_per_g_K": 0.375, "mean_on_site_force_constant_N_per_m": {"Ba": 105, "Gd": 211, "Sc": 285, "O": 156}, "rms_displacement_along_one_axis_at_298_K_Å": {"Ba": 0.082, "Gd": 0.066, "Sc": 0.062, "O": 0.085}, "rms_displacement_along_one_axis_at_0_K_Å": {"Ba": 0.037, "Gd": 0.031, "Sc": 0.039, "O": 0.059}, "rms_displacement_by_axis_at_298_K_Å": {"Ba": {"c": 0.078, "perpendicular to c": 0.084}, "Gd": {"c": 0.062, "perpendicular to c": 0.068}, "Sc": {"c": 0.07, "perpendicular to c": 0.057}, "O": {"c": 0.086, "perpendicular to c": 0.084}}}, "ground_state": {"method": "r²SCAN", "program": "dft", "energy_above_hull_meV_per_atom": 0, "magnetic_order": "antiferromagnetic", "kind_of_order_is_decided_in_this_method": false}, "notes_on_the_results": {"notes": ["The optical frequencies at Γ are without the shift of the longitudinal modes, which takes none above the highest.", "The zone's boundary is listed only where a wave doubles the cell. The softest mode there has 50% of its kinetic energy on Gd, 21% on Ba, 16% on O and 13% on Sc, and moves the atoms mostly perpendicular to c.", "The forces are those of its calculated antiferromagnetic order at 0 K.", "The remaining notes are on the crystal's structure and ground state.", "The magnetic order is undecided, since the lowest states are too close to rank with confidence.", "The gap depends on the order: in r²SCAN and on the same k-points, another state, with a net moment of 3.5 μB per formula unit, has a gap that is 0.07 eV narrower."]}, "run_times": {"this_property": ["r²SCAN single point, 178 runs (spin-polarised): from 53 s (48 atoms, 32 k-points) to 4.1 min (96 atoms, 16 k-points) on 16 vCPUs (AMD EPYC), summing to 7.8 h.", "PBEsol single point, 2 runs (48 atoms, spin-polarised): 14 s (16 k-points) and 53 s (80 k-points) on 16 vCPUs (AMD EPYC).", "PBEsol relaxation (48 atoms, 16 k-points, spin-polarised, 7 steps): 36 s on 16 vCPUs (AMD EPYC).", "PBEsol single point with band energies, 3 runs (48 atoms, 80 k-points, spin-polarised): from 45 s (bands at 15 k-points) to 99 s (bands at 58 k-points) on 16 vCPUs (AMD EPYC), summing to 3.6 min.", "PBEsol DFPT permittivity and Born charges with their ground state (48 atoms, 16 k-points, further k-points of its own for the field's response, spin-polarised): 2.9 min on 16 vCPUs (AMD EPYC).", "phonopy, phonon spectrum and thermal properties from given force constants (48 atoms): 9 s on 4 vCPUs (AMD EPYC).", "phonopy, phonon density of states from given force constants (48 atoms): 5 s on 4 vCPUs (AMD EPYC).", "phonopy, phonon dispersion from given force constants (48 atoms): 3 s on 4 vCPUs (AMD EPYC).", "Together these used 127 vCPU-hours."]}}